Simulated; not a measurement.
{"formula": "K2ZnSbH", "space_group": "P2_1/m", "property": "effective masses", "method": {"name": "r²SCAN+rVV10 without spin–orbit coupling or phonons, as the bare bands' conductivity masses, averaged over each edge's carriers at 300 K", "program": "The DFT code and BoltzTraP2 26.3.1", "known_error": "In our tests against HSE06 with spin–orbit coupling, r²SCAN's mean masses were 8% off for the electrons of 12 semiconductors and 13% off for the holes of nine, which were mostly too light."}, "notes": ["A carrier's mass is the harmonic mean over directions.", "The distance to the next band is the least at one k-point, among the states within 0.1 eV of the edge.", "Spin–orbit coupling on its heavy atoms can change the masses markedly.", "Values are capped at 50 mₑ. A heavier mass is only rough, and the interpolation's noise can make it far too light.", "Coordinates of k are in the reciprocal axes of the conventional cell.", "The remaining notes are on the crystal's structure and ground state.", "The gap in r²SCAN+rVV10 is typically 20 to 30% too narrow, by our tests."], "caution": "Some of these results are doubtful; see the notes after them.", "structure": {"cell": {"a": 7.016, "b": 4.444, "c": 9.573, "beta": 108.65}, "sites": [["K", "2e", 0.1956, 0.25, 0.4032], ["K", "2e", 0.2169, 0.25, 0.959], ["Zn", "2e", 0.5533, 0.25, 0.7632], ["Sb", "2e", 0.6498, 0.25, 0.2867], ["H", "2e", 0.8043, 0.25, 0.8323]], "relaxed_in": "r²SCAN+rVV10", "starting_structure": "a calculated one from the Alexandria database"}, "values": {"electron_mass_mₑ": 0.77, "electron_masses_by_direction_mₑ": {"at 2° from c": 0.55, "along b": 0.61, "at 2° from the normal to the bc plane": 2.1}, "electron_density_of_states_mass_mₑ": 2.9, "effective_density_of_conduction_states_at_300_K_per_cm3": 1.2e+20, "conduction_bottom_at": "near k = (0.1, 0.48, −0.46)", "distance_to_the_next_conduction_band_eV": 0.0, "hole_mass_mₑ": 0.97, "hole_masses_by_direction_mₑ": {"along b": 0.38, "along c": 2.4, "normal to the bc plane": "over 50"}, "hole_density_of_states_mass_mₑ": 8.0, "effective_density_of_valence_states_at_300_K_per_cm3": 5.7e+20, "valence_top_at": "near k = (0.5, 0.38, 0)", "distance_to_the_next_valence_band_eV": 0.0}, "ground_state": {"method": "r²SCAN+rVV10", "program": "dft", "energy_above_hull_meV_per_atom": 21, "magnetic_order": "none"}, "notes_on_the_results": {"notes": ["Holes, whose edge lies at a point near k = (0.5, 0.38, 0): 0.38 mₑ along b, 2.39 along c and over 73 normal to the bc plane, with a harmonic mean of 0.97. Their density-of-states mass, with all bands and valleys, is 8.04 mₑ. At the edge's own wavevector, the next band lies 0.61 eV lower. Among the states within 0.1 eV of the edge, that vertical distance falls to zero.", "With spin–orbit coupling the valence top is at Γ, so the holes' masses may differ from these."]}, "run_times": {"this_property": ["r²SCAN+rVV10 single point with band energies, 5 runs (10 atoms, 36 k-points): from 4 s (bands at 59 k-points) to 7 s (bands at 320 k-points) on 16 vCPUs (AMD EPYC), summing to 30 s.", "r²SCAN+rVV10 single point with band energies, 2 runs (10 atoms, 36 k-points): 5 s (bands at 2 k-points) and 14 s (bands at 40 k-points) on 4 vCPUs (AMD EPYC).", "BoltzTraP2, band interpolation and Boltzmann transport (10 atoms, 8 bands, 597 irreducible k-points): 30 s on 4 vCPUs (Intel Xeon).", "Together these used 11 vCPU-minutes."]}}